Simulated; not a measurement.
{"formula": "MgPt6Sb", "space_group": "P4/mmm", "property": "relaxed structure and formation energy", "method": {"name": "r²SCAN", "program": "our DFT code", "known_error": "On alloys and other crystals with few anions or none in our tests, it missed measured formation enthalpies by 0.05 eV per atom and volumes by 1.5% on average. Its competing phases and elements may have used any of our builds. Put on one zero, their energies agreed within 0.13 meV per atom in nine of ten, but about one magnetic run in fifty ended in another state."}, "notes": ["A learned potential took the relaxation's first steps, and DFT finished it. No distortion of lower symmetry was looked for, except any that an order of spins or orbitals brings, so the crystal may be unstable against one.", "The values with spin–orbit coupling rest on a further run, with no atom moved. All the others leave it out. In our tests on six compounds, our DFT code and VASP differed by 0.01 eV per atom on average in the coupling's effect on the formation energy.", "The hull is built from a list of measured and predicted phases of these elements, in the same method. Most of those were relaxed by a learned potential and then loosely by DFT, which in a few left the potential's cell as it was.", "In our tests the cohesive energies of 22 transition metals missed by 0.4 eV per atom on average, and a compound carries its elements' errors in proportion.", "The states at the Fermi level are averaged over about 0.1 eV.", "A label such as Pt1 counts that element's sites, in the structure's order.", "The formation energy is relative to hcp Mg, fcc Pt and rhombohedral Sb."], "structure": {"cell": {"a": 5.619, "c": 4.003}, "sites": [["Mg", "1a", 0, 0, 0], ["Pt", "2f", 0, 0.5, 0], ["Pt", "4k", 0.2454, 0.2454, 0.5], ["Sb", "1c", 0.5, 0.5, 0]], "relaxed_in": "r²SCAN", "before_relaxation": {"source": "a guess, made by putting other elements into another crystal's structure, and relaxing or resizing it with learned potentials", "space_group": "P4/mmm", "cell": {"a": 5.628, "c": 4.012}, "sites": [["Mg", "1a", 0, 0, 0], ["Pt", "2f", 0, 0.5, 0], ["Pt", "4k", 0.2462, 0.2462, 0.5], ["Sb", "1c", 0.5, 0.5, 0]]}}, "values": {"formation_energy_eV_per_atom": -0.441, "energy_above_hull_meV_per_atom": 29, "cohesive_energy_eV_per_atom": 5.23, "band_gap_eV": 0.0, "states_at_fermi_level_per_eV_per_atom": 0.53, "unenhanced_sommerfeld_coefficient_mJ_per_K2_per_mol_of_atoms": 1.25, "density_g_per_cm3": 17.3, "volume_Å3_per_atom": 15.8, "magnetic_order": "none", "formation_energy_with_spin_orbit_eV_per_atom": -0.407, "band_gap_with_spin_orbit_eV": 0.0, "states_at_fermi_level_with_spin_orbit_per_eV_per_atom": 0.45, "dimensions_of_bonding": 3, "is_polar": false, "nearest_neighbours_Å": {"Pt–Pt": 2.76, "Mg–Pt": 2.79, "Pt–Sb": 2.81}, "neighbours": {"Mg": "12 Pt (8 at 2.79 and 4 at 2.81 Å) [cuboctahedron]", "Pt1": "2 Mg at 2.81 Å, 2 Sb at 2.81 Å and 8 Pt at 2.82 Å [cuboctahedron]", "Pt2": "8 Pt (2 at 2.76, 4 at 2.82 and 2 at 2.86 Å), 2 Mg at 2.79 Å and 2 Sb at 2.85 Å [cuboctahedron]", "Sb": "12 Pt (4 at 2.81 and 8 at 2.85 Å) [cuboctahedron]"}, "shortest_distances_of_other_pairs_Å": {"Mg–Sb": 3.97}, "lowest_mixture_of_other_formulas": [{"formula": "MgPt5Sb", "space_group": "P4/mmm", "share_of_atoms": 0.681, "formation_energy_eV_per_atom": -0.535, "structure_is_by_analogy": true}, {"formula": "MgPt7", "space_group": "Fm-3m", "share_of_atoms": 0.222, "formation_energy_eV_per_atom": -0.348, "structure_is_from": "the Materials Project"}, {"formula": "Pt5Sb2", "space_group": "Cmcm", "share_of_atoms": 0.097, "formation_energy_eV_per_atom": -0.302, "structure_is_by_analogy": true}], "energy_above_that_mixture_meV_per_atom": 29}, "notes_on_the_results": {"notes": ["The relaxed crystal is itself among the listed phases, one built by analogy with a form of MgPd₆Sb.", "No lower state came from starting with parallel spins."]}, "run_times": {"relaxation_and_ground_state": ["The learned potential PET-MAD, first guess at the structure, which DFT may not use (8 atoms): 16 s on 4 vCPUs (AMD EPYC).", "Our DFT code, r²SCAN single point, 5 runs (8 atoms): from 8 s (250 k-points, light settings) to 15 s (250 k-points, spin-polarised, light settings) on 4 vCPUs (Intel Xeon), summing to 58 s.", "Our DFT code, r²SCAN relaxation (8 atoms, 300 k-points, 5 steps): 18 s on 4 vCPUs (Intel Xeon).", "Our DFT code, r²SCAN single point with band energies (8 atoms, 350 k-points, bands at 176 k-points): 16 s on 4 vCPUs (Intel Xeon).", "Our DFT code, r²SCAN single point with density of states (8 atoms, 175 k-points, 1,400-point k-mesh for the density of states): 12 s on 4 vCPUs (Intel Xeon).", "Our DFT code, r²SCAN+SOC single point with density of states (8 atoms, 175 k-points, 1,400-point k-mesh for the density of states): 20 s on 16 vCPUs (Intel Xeon).", "Together these used 13 vCPU-minutes."]}}